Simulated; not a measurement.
{"formula": "SrSnS3", "space_group": "Pnma", "property": "orbital make-up of the electronic states", "method": {"name": "r²SCAN, with Löwdin's projections of the states", "program": "our DFT code", "known_error": "In our tests on 61 crystals, our DFT code and VASP agreed within 0.05 eV on a centre and 1 point on a share nine times in ten, but another choice of orbitals often changes a share by 10 to 60% of itself, and typically moves a centre by 0.1 eV, or by 0.3 for an early metal's d and 0.7 for a metal's p."}, "notes": ["Our DFT code projects the states on free atoms' orbitals, made orthogonal by Löwdin's method, and our own script averages over energy, so counts and shares are approximate.", "A shell's centre is the mean energy of the middle 80% of its filled states, over all its element's atoms, and its marks are the means around their 10% and 90% points. Its count includes its share of the bonds, so a formally empty shell has one too.", "Energies are from the valence-band top, and states are counted down to −17 eV. A shell may have gaps between its marks, so its centre is a mean and needn't be a level. Weight in a distant band can pull a mark far out, and the centre too.", "The shares of the highest filled and the lowest empty state are means over any states that are degenerate with them. Those within 0.3 eV can differ, since a flatter band nearby can outweigh that state.", "The rest of the states lies in shells that aren't named, such as most elements' outer s, or in no orbital, as between the atoms. Most metals' empty p shells aren't projected on, so their neighbours' counts and shares take in part of that weight.", "The empty d shell of Sr is projected on for the shares, and not for the counts.", "The d shell of Sr is wide enough to take in part of the neighbours' states, so its weight in the filled states can be too high.", "These states are calculated without spin–orbit coupling, which would split Sn 5p.", "The remaining notes are on the crystal's structure and ground state.", "The gap in r²SCAN is typically 20 to 30% too narrow, by our tests."], "structure": {"cell": {"a": 8.33, "b": 3.889, "c": 14.182}, "sites": [["Sr", "4c", 0.0766, 0.25, 0.177], ["Sn", "4c", 0.3275, 0.25, 0.9423], ["S", "4c", 0.203, 0.25, 0.7852], ["S", "4c", 0.3473, 0.25, 0.505], ["S", "4c", 0.4739, 0.25, 0.1043]], "relaxed_in": "r²SCAN", "starting_structure": "a calculated one from the Materials Project"}, "values": {"filled_shells": {"Sn 5s": {"electrons_per_atom": 1.2, "centre_eV": -7.97, "lower_mark_eV": -13.5, "upper_mark_eV": -5.3}, "Sn 5p": {"electrons_per_atom": 2.0, "centre_eV": null, "lower_mark_eV": null, "upper_mark_eV": -2.3}, "S 3p": {"electrons_per_atom": 4.9, "centre_eV": -2.15, "lower_mark_eV": -4.9, "upper_mark_eV": -0.7}}, "shares_within_0.3_eV_of_the_valence_band_top_percent": {"S 3p": 92, "Sn 5p": 2, "Sr 4d": 2, "Sn 5s": 1, "the rest": 3}, "shares_within_0.3_eV_of_the_conduction_band_bottom_percent": {"S 3p": 43, "Sn 5s": 35, "Sr 4d": 8, "Sn 5p": 4, "the rest": 9}, "shares_of_the_highest_filled_state_percent": {"S 3p": 95, "Sn 5p": 1, "Sr 4d": 1, "the rest": 2}, "shares_of_the_lowest_empty_state_percent": {"S 3p": 42, "Sn 5s": 35, "Sr 4d": 10, "Sn 5p": 3, "the rest": 10}}, "ground_state": {"method": "r²SCAN", "program": "our DFT code", "energy_above_hull_meV_per_atom": 4, "magnetic_order": "none"}, "notes_on_the_results": {"notes": ["Part of Sn 5p lies far down, among the s bands, which pull its lower mark down to −12.8 eV, and can pull its centre too, which comes out at −6.08 eV, so neither is given as a value."]}, "run_times": {"this_property": ["Our DFT code, r²SCAN single point with density of states, 2 runs (20 atoms, 63 k-points, 392-point k-mesh for the density of states): 27 s each on 16 vCPUs (AMD EPYC).", "Of these, the runs added for the analysis of the shells used 7.2 vCPU-minutes.", "Of these, the runs added for the analysis of the band edges used 7.2 vCPU-minutes."]}}